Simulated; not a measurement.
{"formula": "Pd4Pt2Au3", "space_group": "C2/m", "property": "orbital make-up of the electronic states", "method": {"name": "r²SCAN, with Löwdin's projections of the states", "program": "our DFT code", "known_error": "In our tests on 61 crystals, our DFT code and VASP agreed within 0.05 eV on a centre and 1 point on a share nine times in ten, but another choice of orbitals often changes a share by 10 to 60% of itself, and typically moves a centre by 0.1 eV, or by 0.3 for an early metal's d and 0.7 for a metal's p."}, "notes": ["Our DFT code projects the states on free atoms' orbitals, made orthogonal by Löwdin's method, and our own script averages over energy, so counts and shares are approximate.", "A shell's centre is the mean energy of the middle 80% of its filled states, over all its element's atoms, and its marks are the means around their 10% and 90% points. Its count includes its share of the bonds, so a formally empty shell has one too.", "Energies are from the Fermi level, and states are counted down to −12 eV. A shell may have gaps between its marks, so its centre is a mean and needn't be a level. Weight in a distant band can pull a mark far out, and the centre too.", "Densities of states are of both spins, and are converged to about 5%, except beside narrow peaks and in dips. Those at the Fermi level are averaged over about 0.1 eV, so beside a steep edge they take in its tail.", "The rest of the states lies in shells that aren't named, such as most elements' outer s, or in no orbital, as between the atoms. Most metals' empty p shells aren't projected on, so their neighbours' counts and shares take in part of that weight.", "These states are calculated without spin–orbit coupling, which would split Au 5d and Pt 5d."], "structure": {"cell": {"a": 11.986, "b": 3.985, "c": 6.28, "beta": 108.35}, "sites": [["Pd", "4i", 0.2237, 0, 0.3333], ["Pd", "4i", 0.4448, 0, 0.6691], ["Pt", "4i", 0.3311, 0, 0.9962], ["Au", "2a", 0, 0, 0], ["Au", "4i", 0.1121, 0, 0.6626]], "relaxed_in": "r²SCAN", "starting_structure": "a calculated one from the Alexandria database"}, "values": {"filled_shells": {"Pd 4d": {"electrons_per_atom": 9.3, "centre_eV": -2.26, "lower_mark_eV": -4.8, "upper_mark_eV": -0.4}, "Pt 5d": {"electrons_per_atom": 9.0, "centre_eV": -2.68, "lower_mark_eV": -5.4, "upper_mark_eV": -0.4}, "Au 5d": {"electrons_per_atom": 9.7, "centre_eV": -4.07, "lower_mark_eV": -5.7, "upper_mark_eV": -1.3}}, "states_at_the_fermi_level_per_eV_per_atom": 0.99, "mean_states_per_eV_per_atom_in_ranges_from_the_fermi_level": {"−1.5 to 0 eV": 1.66, "−0.3 to 0 eV": 1.55, "0 to 0.3 eV": 0.72, "0 to 1.5 eV": 0.36}, "shares_at_the_fermi_level_percent": {"Pd 4d": 50, "Pt 5d": 33, "Au 5d": 9, "the rest": 7}, "states_at_the_fermi_level_per_eV_per_atom_of_its_element": {"Pd 4d": 1.12, "Pt 5d": 1.48, "Au 5d": 0.28}}, "ground_state": {"method": "r²SCAN", "program": "our DFT code", "energy_above_hull_meV_per_atom": 55, "magnetic_order": "none"}, "notes_on_the_results": {"notes": ["Within 1.5 eV of the Fermi level the density of states, per eV and atom and averaged over about 0.1 eV, is highest (2.34) at −0.35 eV. Within 1.5 eV of the Fermi level it is lowest (0.24) at +0.95 eV."]}, "run_times": {"this_property": ["Our DFT code, r²SCAN single point with density of states (9 atoms, 600 k-points, 3,564-point k-mesh for the density of states): 62 s on 16 vCPUs (AMD EPYC)."]}}